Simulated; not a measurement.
{"title": "A matched pair for the selective deposition of Mo: MoCl₅, with NMe₃ as the inhibitor, on Mo(110) and on Si₃N₄", "precursor": "MoCl₅ [molybdenum pentachloride]", "inhibitor": "NMe₃ [trimethylamine]", "co-reactant": "H₂ [hydrogen]", "series": ["Selective deposition: MoCl₅ [molybdenum pentachloride], after each inhibitor, on two surfaces. The first is bare Mo(110), and the second is amorphous Si₃N₄ with 4.3 NH₂ and 4.3 NH per nm²"], "method": "Plane-wave PAW DFT, on periodic slabs. Learned potentials quenched any glass and proposed the poses and paths, and r²SCAN+rVV10 refined the lowest, so it gives the structures, bond lengths and charges. The other functionals' energies are single points on those structures, with hybrids only where the slab has a gap. A lower pose or path may exist, and only a few sorts of first reaction were searched. On a layer those were up to three sorts at what is left of the surface, and one attack on the inhibitor.", "known_errors": "Such calculations failed our test of whether they predict a measured selectivity. A kinetic rule, which we fixed beforehand, turned their energies into a call of growth on one surface, on the other, or with no selectivity. It was right for 22 of 50 published cases (44%), where always saying “no selectivity” is right for 25. Of the 25 selective cases it got 6 and had 3 backwards, and it called 9 of the other 25 selective. Where all the functionals agreed it was right for 19 of 38. On 24 further cases it got 11, as does that same guess. This tests the slabs, the energies and that rule together, and says nothing of any one energy's accuracy. The simpler comparisons of rates that are given here weren't tested themselves, and neither they nor the methods' agreement should be read as a forecast of whether or where a film grows. Each surface is one small, ideal patch, which is taken to stay as it is. A rate is that of the most reactive site that was found, however scarce, so a face with few such sites can seem as reactive as one with many. Steps, grain boundaries, dirt, later reactions, the precursor's decomposition in the gas and the growth of nuclei are left out, so a ratio of first steps' rates isn't a film's selectivity. This method's transition states missed our check against measurements: r²SCAN+rVV10 put 18 of 19, mostly of small molecules on silicon and metals, lower against the gas than experiments do, and was off by 0.38 eV on average (76% of their mean size, or 3.7 decades in a rate at 250 °C), and rev-vdW-DF2 by 0.30 eV (59%). A second check judged r²SCAN+rVV10's mean errors by pass marks that we fixed beforehand. Its measurements are mostly of small molecules, and its desorptions mostly of weakly bound ones, near 200 K. The 55 free-energy barriers to desorption from metals were 22% off, mostly too high, which passes, but is no better than guessing one value for all (rev-vdW-DF2 was 30% off, mostly too low, and misses). Without Au and Ag r²SCAN+rVV10's error is 32%, which would miss. The 31 on bare oxides and graphite were 18% off, which passes (rev-vdW-DF2 was 29% off, and misses). The 20 prefactors of desorption were 1.5 decades off, mostly too high, which only just passes, but is no better than guessing one value for all. The 16 free-energy barriers to a first reaction on metals were 26% off, mostly too low, which misses (rev-vdW-DF2 was 26% off, mostly too low, and misses). The 14 free-energy barriers to a layer's decomposition on metals were 51% off, mostly too high, which misses, and is no better than guessing one value for all (rev-vdW-DF2 was 50% off, and misses). The worst was four times too high, in a perfect layer that left its fragments no free site, and 3 more layers gave no value. The 10 chances that a precursor reacts at a collision were 4.2 decades off, too high in 8, which misses, and is no better than guessing one value for all (rev-vdW-DF2 was 4.0 decades off, too high in 8, and misses). About half of those references are our estimates from the dose that saturates a face, whereas the calculation is for its best site. The 12 chances that H₂ or CH₄ reacts at a collision with a metal were 1.6 decades off, too high in 12, which passes (rev-vdW-DF2 was 1.0 decades off, too high in 10, and passes). The 43 full layers' densities were 27% off, which misses. On metals the outcome was right for 42 of 43 molecules that react on heating, and 18 of 27 that leave whole, which misses. Another 5 of its slowest cases hadn't ended. No rate was checked for a precursor of Mo, Ru or Hf, on a native oxide, or for any precursor on a layer. The Si₃N₄ slab isn't in its lowest form. The values here count from the slab as it was prepared, unless they say otherwise.", "definitions": "Energies are electronic ones, in eV, with no zero-point term. A binding energy, a top and a reaction energy count from the surface and the molecule apart, and are negative where they lie lower. A reaction's top is its highest saddle, or what stands in for one, and its products may lie higher still. Its barrier is that top above the whole molecule's bound state, as it's given. No barrier was searched between that state and the gas or a path's start, so the desorption barrier is taken as the binding's size. A reaction's values are those of the site where its path was followed, and its product may lie lower at another. A table of the fastest reaction's rates takes each method's own fastest at each temperature. But on a layer each reaction's way in from the gas was followed too, and gives the top where it's the harder step. A layer's loss counts from the intact layer, with any co-reactant apart. It's that of one of the better-held molecules, so a weaker one may go sooner, and the last ones later. A method that has no value for it is given r²SCAN+rVV10's in the fates. Those and the uptakes are a freshly dosed layer's, before any co-reactant. A star marks what is bound to the surface, and ·H a molecule or ligand that has taken up a hydrogen.", "rates": {"about": "Rates are by transition-state theory, from each named method's energies on r²SCAN+rVV10's structures, with a value for each temperature. The spread is the range of the methods' logarithms. rev-vdW-DF2 and optB88-vdW are close kin, so their agreement shows little. Gases are ideal, with their translation, rigid rotation, symmetry number and spin. Calculated vibrations are r²SCAN+rVV10's harmonic ones, of the whole molecule and of the surface's light atoms that it engages. A small imaginary one counts as real, and any under 50 cm⁻¹ is raised to that. Vibrations from the clean face are r²SCAN+rVV10's harmonic ones for the same sort of state without the inhibitor, so they leave out any entropy that crowding takes. Estimated vibrations come from a rule of ours, which turns a gas's rigid motions into soft vibrations and is fitted to calculated ones, so their prefactors are only typical ones. On 919 calculated states, most of them outside that fit, it misses the free energy's thermal part by 12% on average (about 13-fold in a rate at 280 °C), and by far more with bulky ligands, so it's shifted to match a like calculated state where there is one. Every site is taken to cover 0.2 nm², to match the calculated one, to ignore its neighbours and to trap each molecule that strikes it while it's empty. Desorption follows from that by detailed balance. “At once” marks a constant over kT/h, about 10¹³ s⁻¹, where this theory fails and no spread is given. A reaction's rate is how fast an unreacted site is converted for good, if that were its only reaction. A product can fall back until its by-product leaves, or until a further step uses it up, which is assumed to take a second. Only the time that a site spends unreacted is counted, so a rate can exceed that step's. A reaction with no barrier, whose product lies below the bound molecule, is taken straight from the gas, with no wait as that molecule, so its rate is an upper limit. A layer's group that leaves as a molecule counts as lost only once it's in the gas. An H atom that splits off an arriving molecule on a metal is assumed not to return. The rate includes the wait for a molecule, so it can't exceed the collisions, and methods that all reach that limit may still differ on the barrier. Tunnelling, other conformers and a weakly bound molecule's free gliding are left out, so the spread isn't the whole error. These are single steps on an ideal face, and not rates of growth.", "celsius": [250, 400, 550], "pressures_Pa": {"inhibitor": 100, "co-reactant": 100}}, "surfaces": {"Mo(110)": {"is": "bare Mo(110)", "work_function_eV": {"r²SCAN+rVV10": 4.74}}, "Si₃N₄": {"is": "amorphous Si₃N₄ with 4.3 NH₂ and 4.3 NH per nm²", "note": "This is one patch of 1.2 nm² of one glass, whose sites differ from each other and from other patches'. Its top has tetrahedra that share an edge, which may be unusually reactive.", "slab's_band_edges_from_the_vacuum_eV": {"r²SCAN+rVV10": {"highest_filled": -4.53, "lowest_empty": -0.76}, "HSE06-D3(BJ)": {"highest_filled": -5.15, "lowest_empty": -0.75}}}}, "precursor_on_the_clean_surfaces": {"Mo(110)": {"cell": "1.12 nm², 64 atoms before the gas, 3×3 k-points and 510 eV", "doubts": ["Some of these results are doubtful; see the notes after them."], "whole_molecule": {"held_by": "4 bonds between its Mo and the face's Mo and 8 bonds between its Cl and the face's Mo", "shortest_distances_Å": {"its Mo to the face's Mo": 2.58, "its Cl to the face's Mo": 2.41}, "its_most_stretched_bond": "Mo–Cl, by 16%", "bader_charge_of_the_bound_molecule_e": -1.8, "binding_energy_eV": {"r²SCAN+rVV10": -6.78, "rev-vdW-DF2": -6.31, "optB88-vdW": -6.23, "spread": "0.55 eV (8%)"}, "vibrations": "calculated", "desorption": {"log10_prefactor_per_second_at_400_C": 17.4, "log10_rate_constant_per_second": {"r²SCAN+rVV10": [-46.6, -32.3, -23.3], "rev-vdW-DF2": [-42.0, -28.8, -20.4], "optB88-vdW": [-41.3, -28.2, -19.9], "spread": [5.3, 4.1, 3.4]}}}, "fastest_reaction_by_r²SCAN+rVV10_at_400_C": {"equation": "MoCl₅ → MoCl₄* + Cl*", "doubts": ["Some of these results are doubtful; see the notes after them."], "sort": "scission of its Mo–Cl bond", "bader_charge_of_the_gas's_atoms_at_its_end_e": -2.19, "reaction_energy_eV": {"r²SCAN+rVV10": -7.56, "rev-vdW-DF2": -6.98, "optB88-vdW": -6.85, "spread": "0.71 eV (9%)"}, "vibrations": "calculated", "notes_on_the_results": {"doubts": ["No barrier was found on the path to its product, so its rate is an upper limit."]}}, "notes_on_the_results": {"doubts": ["The search for poses also met a reacted state (MoCl₅ → MoCl₃* + Cl* + Cl*) at about -7.7 eV in r²SCAN+rVV10, below the bound molecule and every product on the surface that is given. No path to it is given, so the molecule may be held more firmly than these values and rates suggest."]}}, "Si₃N₄": {"cell": "1.16 nm², 105 atoms before the gas, 1×1 k-points and 510 eV", "doubts": ["Some of these results are doubtful; see the notes after them."], "whole_molecule": {"held_by": "1 bond between its Mo and the face's N and 2 hydrogen bonds between its Cl and the face's H", "shortest_distances_Å": {"its Mo to the face's N": 1.88, "its Cl to the face's H": 2.08}, "its_most_stretched_bond": "Mo–Cl, by 10%", "bader_charge_of_the_bound_molecule_e": -0.68, "binding_energy_eV": {"r²SCAN+rVV10": -2.49, "rev-vdW-DF2": -2.27, "optB88-vdW": -2.47, "HSE06-D3(BJ)": -2.83, "spread": "0.56 eV (22%)"}, "vibrations": "calculated", "desorption": {"log10_prefactor_per_second_at_400_C": 18.3, "log10_rate_constant_per_second": {"r²SCAN+rVV10": [-4.3, 0.8, 3.9], "rev-vdW-DF2": [-2.2, 2.4, 5.2], "optB88-vdW": [-4.1, 0.9, 4.1], "HSE06-D3(BJ)": [-7.5, -1.8, 1.9], "spread": [5.3, 4.2, 3.3]}}}, "fastest_reaction_by_r²SCAN+rVV10_at_400_C": {"equation": "N–H* + MoCl₅ → N–MoCl₄* + HCl", "sort": "exchange of its Cl with the face's N–H", "lengths_at_its_top_Å": {"N–H, parting": 3.25, "Mo–Cl, parting": 3.53, "Mo–N, forming": 1.92}, "vibrations": "calculated", "log10_prefactor_per_second_at_400_C": 12.4, "notes_on_the_results": {"doubts": ["At its path's end the HCl has given its proton to another atom, so its desorption energy includes its forming again."]}}, "other_reactions": [{"equation": "MoCl₅ → MoCl₅*, with new covalent bonds", "r²SCAN+rVV10": {"reaction_energy_eV": -1.59}, "notes_on_the_results": {"doubts": ["At 400 °C its product mostly falls back."]}}], "notes_on_the_results": {"doubts": ["One of the face's protons moved to, or well towards, another atom under the bound molecule. The binding includes that, and no barrier to it was searched for."]}}}, "inhibitor_on_the_clean_surfaces": {"Mo(110)": {"cell": "1.12 nm², 64 atoms before the gas, 3×3 k-points and 510 eV", "whole_molecule": {"held_by": "1 bond between its N and the face's Mo", "shortest_distances_Å": {"its N to the face's Mo": 2.4}, "bader_charge_of_the_bound_molecule_e": -0.03, "binding_energy_eV": {"r²SCAN+rVV10": -1.35, "rev-vdW-DF2": -1.18, "optB88-vdW": -1.23, "spread": "0.17 eV (13%)"}, "vibrations": "calculated", "desorption": {"log10_prefactor_per_second_at_400_C": 16.5, "log10_rate_constant_per_second": {"r²SCAN+rVV10": [4.7, 7.4, 9.0], "rev-vdW-DF2": [6.4, 8.6], "optB88-vdW": [5.8, 8.2, 9.7]}}}, "fastest_reaction_by_r²SCAN+rVV10_at_400_C": {"equation": "NMe₃ → C₃H₈N* + H*, by C–H scission", "doubts": ["Some of these results are doubtful; see the notes after them."], "sort": "scission of one of its C–H bonds", "bader_charge_of_the_gas's_atoms_at_its_end_e": -0.97, "barrier_eV": {"r²SCAN+rVV10": 0.62, "rev-vdW-DF2": 0.58, "optB88-vdW": 0.67, "spread": "0.09 eV (15%)"}, "top_eV": {"r²SCAN+rVV10": -0.73, "rev-vdW-DF2": -0.59, "optB88-vdW": -0.56, "spread": "0.17 eV (23%)"}, "vibrations": "calculated", "log10_prefactor_per_second_at_400_C": 12.6, "notes_on_the_results": {"doubts": ["By r²SCAN+rVV10 at 400 °C its H could return within a second, so its rate holds only if that H is carried off."]}}}, "Si₃N₄": {"cell": "1.16 nm², 105 atoms before the gas, 1×1 k-points and 510 eV", "whole_molecule": {"held_by": "1 hydrogen bond between its N and the face's H", "shortest_distances_Å": {"its N to the face's H": 2.1}, "bader_charge_of_the_bound_molecule_e": 0.0, "binding_energy_eV": {"r²SCAN+rVV10": -0.56, "rev-vdW-DF2": -0.52, "optB88-vdW": -0.65, "HSE06-D3(BJ)": -0.62, "ωB97M-V": -0.6, "spread": "0.13 eV (23%)"}, "vibrations": "calculated", "desorption": {"log10_prefactor_per_second_at_400_C": 15.5, "log10_rate_constant_per_second": {"r²SCAN+rVV10": [11.4, 12.4, 12.9], "rev-vdW-DF2": [11.9, 12.7, 13.2], "optB88-vdW": [10.6, 11.7, 12.4], "HSE06-D3(BJ)": [10.9, 12.0, 12.6], "ωB97M-V": [11.1, 12.1, 12.7], "spread": [1.3, 1.0, 0.8]}}}, "fastest_reaction_by_r²SCAN+rVV10_at_400_C": {"equation": "NMe₃ → C₃H₉N*, with new covalent bonds, with further changes of bonds", "doubts": ["Some of these results are doubtful; see the notes after them."], "sort": "a reaction in which the face's N–Si bond parts", "lengths_at_its_top_Å": {"N–Si, parting": 2.61, "N–Si, forming": 2.3}, "bader_charge_of_the_gas's_atoms_at_its_end_e": 0.01, "barrier_eV": {"r²SCAN+rVV10": 1.23, "rev-vdW-DF2": 1.25, "optB88-vdW": 1.24, "HSE06-D3(BJ)": 1.33, "ωB97M-V": 1.24, "spread": "0.10 eV (8%)"}, "top_eV": {"r²SCAN+rVV10": 0.66, "rev-vdW-DF2": 0.73, "optB88-vdW": 0.59, "HSE06-D3(BJ)": 0.71, "ωB97M-V": 0.64, "spread": "0.14 eV (21%)"}, "vibrations": "calculated", "log10_prefactor_per_second_at_400_C": 11.2, "notes_on_the_results": {"doubts": ["By r²SCAN+rVV10 at 400 °C its product mostly falls back, so its rate rests on the assumed further step, and would be higher if that is quicker.", "Bonds other than its own changed too, and the energies include that."]}}}}, "inhibitor_layers": {"Mo(110)": {"form": "a layer of C₃H₈N from NMe₃, held by N–Mo and C–Mo bonds (NMe₃ → C₃H₈N* + ½ H₂)", "doubts": ["Some of these results are doubtful; see the notes after them."], "molecules_in_the_cell": 5, "molecules_per_nm2": 3.3, "height_Å": 4.1, "bonds_to_the_face": {"C–Mo": {"for_each_molecule": 2.8, "mean_Å": 2.38}, "N–Mo": {"for_each_molecule": 1.0, "mean_Å": 2.33}}, "share_of_the_face_hidden_from_above": 0.81, "widest_opening_from_above_Å": 2.5, "energy_of_adding_the_first_eV": {"r²SCAN+rVV10": -1.44, "rev-vdW-DF2": -1.29, "optB88-vdW": -1.25, "spread": "0.19 eV (13%)"}, "loss_by_H₂": {"equation": "C₃H₈N* + H₂ → NMe₃ + H*", "doubts": ["Some of these results are doubtful; see the notes after them."], "top_eV": {"r²SCAN+rVV10": 0.11, "rev-vdW-DF2": 0.17, "optB88-vdW": 0.27, "spread": "0.16 eV (145%)"}, "reaction_energy_with_the_by_product_in_the_gas_eV": {"r²SCAN+rVV10": 0.08, "rev-vdW-DF2": 0.05, "optB88-vdW": 0.12, "spread": "0.07 eV"}, "vibrations": "calculated", "log10_rate_per_molecule_per_second": {"r²SCAN+rVV10": [-3.0, 0.6, 2.9], "rev-vdW-DF2": [-1.9], "optB88-vdW": [-2.3, 1.2, 2.7]}, "notes_on_the_results": {"doubts": ["Its path passes through a minimum at -1.58 eV in r²SCAN+rVV10, and its rate includes the wait there, with another state's vibrations standing in for that minimum's.", "Its saddle is very loose, or another motion's.", "The layer is crowded, in that its weakest molecule gains 0.7 eV less than a lone one in r²SCAN+rVV10. Any one molecule's loss can relieve that, so a fast loss may only thin the layer."]}}, "notes_on_the_results": {"doubts": ["The program warned of the cell with 3 molecules (density in vacuum).", "The program warned of the cell with 4 molecules (density in vacuum).", "The program warned of the cell with 5 molecules (density in vacuum).", "The program warned of the cell with 6 molecules (density in vacuum).", "The program warned of the layer with a hole (density in vacuum)."]}}, "Si₃N₄": {"no_layer": "No layer was built, since by r²SCAN+rVV10 the whole molecule leaves within a second even at 100 °C, and no reaction that was found would leave a lasting product within an hour at 1 kPa and up to 400 °C."}}, "precursor_on_a_full_layer": {"Mo(110)": {"cell": "1.54 nm², with 148 atoms in the slab and its layer, 2×2 k-points and a cutoff of 510 eV", "doubts": ["Some of these results are doubtful; see the notes after them."], "not_searched": ["No further reaction was searched, since in the learned potential the precursor reacts freely with the face itself."], "whole_molecule": {"held_by": "bonding of its Mo to the face's Mo and bonding of its Cl to the face's Mo", "shortest_distances_Å": {"its Cl to the face's Mo": 2.48, "its Mo to the face's Mo": 2.65}, "height_of_its_Mo_above_the_undisturbed_layer's_highest_heavy_atom_Å": -1.2, "bader_charge_of_the_bound_molecule_e": -2.3, "binding_energy_eV": {"r²SCAN+rVV10": -4.48, "rev-vdW-DF2": -3.99, "optB88-vdW": -3.92, "spread": "0.56 eV (13%)"}, "vibrations": "estimated", "desorption": {"log10_prefactor_per_second_at_400_C": 18.1, "log10_rate_constant_per_second": {"r²SCAN+rVV10": [-23.8, -14.4, -8.5], "rev-vdW-DF2": [-19.1, -10.8, -5.6], "optB88-vdW": [-18.4, -5.1]}}}, "fastest_reaction_by_r²SCAN+rVV10_at_400_C": {"equation": "MoCl₅ → MoCl₄* + Cl*", "doubts": ["Some of these results are doubtful; see the notes after them."], "sort": "scission of its Mo–Cl bond", "lengths_at_its_top_Å": {"Mo–Cl, parting": 2.75}, "barrier_eV": {"r²SCAN+rVV10": 0.04, "rev-vdW-DF2": 0.04, "optB88-vdW": 0.03, "spread": "0.01 eV"}, "top_eV": {"r²SCAN+rVV10": -4.44, "rev-vdW-DF2": -3.95, "optB88-vdW": -3.89, "spread": "0.55 eV (12%)"}, "reaction_energy_eV": {"r²SCAN+rVV10": -4.67, "rev-vdW-DF2": -4.18, "optB88-vdW": -4.1, "spread": "0.57 eV (12%)"}, "vibrations": "from the clean face and estimated", "log10_prefactor_per_second_at_400_C": 13.2, "notes_on_the_results": {"doubts": ["By r²SCAN+rVV10 at 400 °C its product mostly falls back, so its rate rests on the assumed further step, and would be higher if that is quicker.", "The search moved inhibitors by up to 2.0 Å across the face, and the energies include that. No barrier to those moves was calculated, so the layer may block more than this shows."]}}, "log10_rate_of_the_fastest_reaction_per_site_per_second": {"r²SCAN+rVV10": [1.8, 1.2], "rev-vdW-DF2": [1.8, 1.2], "optB88-vdW": [1.8, 1.1]}, "other_reactions": [{"equation": "MoCl₅ → its products* (Mo–Cl parted)", "doubts": ["Some of these results are doubtful; see the notes after them."], "r²SCAN+rVV10": {"reaction_energy_eV": -3.67}, "notes_on_the_results": {"doubts": ["No barrier was found.", "At 400 °C its product mostly falls back.", "That nothing hinders its way from the gas is the learned potential's finding alone."]}}], "notes_on_the_results": {"doubts": ["The search moved inhibitors by up to 1.9 Å across the face, and the energies include that. No barrier to those moves was calculated, so the layer may block more than this shows."]}}}, "precursor_on_a_layer_with_one_molecule_missing": {"Mo(110)": {"cell": "1.54 nm², with 136 atoms in the slab and its layer, 2×2 k-points and a cutoff of 510 eV", "not_searched": ["No further reaction was searched, since in the learned potential the precursor reacts freely with the face itself."], "whole_molecule": {"held_by": "bonding of its Mo to the face's Mo and bonding of its Cl to the face's Mo", "shortest_distances_Å": {"its Cl to the face's Mo": 2.48, "its Mo to the face's Mo": 2.54}, "height_of_its_Mo_above_the_undisturbed_layer's_highest_heavy_atom_Å": -1.1, "bader_charge_of_the_bound_molecule_e": -2.09, "binding_energy_eV": {"r²SCAN+rVV10": -5.85, "rev-vdW-DF2": -5.29, "optB88-vdW": -5.35, "spread": "0.56 eV (10%)"}, "vibrations": "estimated", "desorption": {"log10_prefactor_per_second_at_400_C": 18.1, "log10_rate_constant_per_second": {"r²SCAN+rVV10": [-37.0, -24.7, -16.9], "rev-vdW-DF2": [-31.6, -20.5, -13.5], "optB88-vdW": [-32.2, -21.0, -13.9], "spread": [5.4, 4.2, 3.4]}}}, "fastest_reaction_by_r²SCAN+rVV10_at_400_C": {"doubts": ["Its top is a structure with a sum of its reacting bonds' lengths held where, in DFT's own scan along that, the force on its spring changed sign.", "Some of these results are doubtful; see the notes after them."], "sort": "scission of its Mo–Cl bond", "lengths_at_its_top_Å": {"Mo–Cl, parting": 3.13}, "barrier_eV": {"r²SCAN+rVV10": 0.45, "rev-vdW-DF2": 0.35, "optB88-vdW": 0.45, "spread": "0.10 eV (22%)"}, "top_eV": {"r²SCAN+rVV10": -5.4, "rev-vdW-DF2": -4.94, "optB88-vdW": -4.9, "spread": "0.50 eV (9%)"}, "reaction_energy_eV": {"r²SCAN+rVV10": -7.2, "rev-vdW-DF2": -6.61, "optB88-vdW": -6.57, "spread": "0.63 eV (9%)"}, "vibrations": "from the clean face and estimated", "log10_prefactor_per_second_at_400_C": 13.2, "notes_on_the_results": {"doubts": ["A constrained structure stands in for its transition state, so its rate is rough.", "Other bonds changed too, or an inhibitor was pushed up, and the energies include that."]}}, "log10_rate_of_the_fastest_reaction_per_site_per_second": {"r²SCAN+rVV10": [4.1, 4.1, 4.0], "rev-vdW-DF2": [4.1, 4.1, 4.0], "optB88-vdW": [4.1, 4.1, 4.0], "spread": [0.0, 0.0, 0.0]}}}, "comparison": {"about": "These are calculated steps on ideal slabs, and no forecast of whether or where a film grows, even where the methods agree. A rule that we built on such steps called 22 of 50 published cases of selective deposition rightly (44%), where always saying “no selectivity” gets 25. What follows comes from the same states as the rates above. The precursor's uptake is how often an empty site gains it for at least a second. Where the bound molecule stays that long, every collision is assumed to count, less any that a calculated saddle before that state turns back. Otherwise it's the collisions times the chance of its likeliest reaction that leaves its central atom there. It has a range where a product can fall back or carry that atom off, or where the whole molecule, if it ignored its neighbours, would fill most sites but leaves within a second, as the further step that uses that state up takes a second or no time. Where r²SCAN+rVV10 has a by-product leave within that second, its calculated exit is the further step, and gives no range. By our own criterion the inhibitor stays where a lone molecule takes the layer's form within 100 s at 100 Pa, and then can't return to the gas within a second. A form that loses an H to a metal, or an acidic one to a bare metallic nitride's N or a metal's adsorbed O (whose hop to the metal is assumed), stays instead unless it's over 0.2 eV uphill in free energy, with that H adsorbed or gone as H₂ at 0.1 Pa, and always where we lack the H's energy. The layer is then taken to be complete, unless heat removes one of its molecules, or takes one over the top of a scission on a metal (other than a β hydrogen's), within a second, which may only thin it, and the precursor then has no rate. Nor has it where a form that wouldn't last crosses such a top, or loses one of two fragments other than H, sooner than it returns to the gas. Otherwise, where no form stays the surface is taken to be clean, though a few molecules may still break there, and where only another form does, whose layer wasn't calculated, the precursor has no rate. A layer is full by our own cut-off on what a further molecule gains, and a missing molecule's site is as it was before the inhibitor came. Further bonds, cross-links and reactions of a molecule's leftover ligands are left out, and only a few sorts of loss were searched. A form that has given off a by-product is assumed not to return, though on a hydroxylated oxide it might, by taking a neighbouring OH's proton.", "the_inhibitor's_fate": {"Mo(110)": {"note": "These leave out its decomposition, which has no calculated rate.", "r²SCAN+rVV10": ["stays unless it decomposes", "stays unless it decomposes", "stays unless it decomposes"], "rev-vdW-DF2": ["stays unless it decomposes", "stays unless it decomposes", "stays but may not fill its layer"], "optB88-vdW": ["stays unless it decomposes", "stays unless it decomposes", "stays but may not fill its layer"]}, "Si₃N₄": {"r²SCAN+rVV10": ["doesn't stay", "doesn't stay", "doesn't stay"], "rev-vdW-DF2": ["doesn't stay", "doesn't stay", "doesn't stay"], "optB88-vdW": ["doesn't stay", "doesn't stay", "doesn't stay"], "HSE06-D3(BJ)": ["doesn't stay", "doesn't stay", "doesn't stay"], "ωB97M-V": ["doesn't stay", "doesn't stay", "doesn't stay"]}}, "log10_of_the_precursor's_uptake_on_Mo(110)_over_that_on_Si₃N₄": {"without the inhibitor": {"r²SCAN+rVV10": [0.0, 0.1, 0.5], "rev-vdW-DF2": [0.0, 0.5, "0.4 to 1.4"], "optB88-vdW": [0.0, 0.0]}}, "at_400_C": {"the inhibitor": "By r²SCAN+rVV10, on Mo(110) the inhibitor stays unless it decomposes, and on Si₃N₄ it doesn't stay. On Mo(110) the layer's form lasts only if the H that it loses is carried off. On Mo(110) H₂ removes a better-held molecule of the layer in very roughly 10^-1 s (C₃H₈N* + H₂ → NMe₃ + H*, +0.1 eV), which may only thin it, as it's crowded. What that leaves can differ from the calculated gap. On Mo(110) no rate is given for the layer's loss by heat. The film's own surface is like Mo(110), so in this model further doses of the inhibitor would fare on the film as they do there.", "without the inhibitor": "By r²SCAN+rVV10, on Mo(110) the precursor binds by 6.8 eV and stays, and is assumed to be taken up at every collision, which is an upper limit, as any barrier on its way in is left out. On Si₃N₄ the precursor is taken up by reacting (N–H* + MoCl₅ → N–MoCl₄* + HCl), at about 10^4 s⁻¹. On Si₃N₄ that uptake is an empty site's, but most sites hold the whole molecule, and so react at about 10^2 s⁻¹. Its calculated uptake is within tenfold on the two by all 3 methods. It's over 1 s⁻¹ on both by all 3 methods."}}, "run_times": {"about": "Measured hours of all the calculations that this pair draws on, most of which other records share. A card is a GPU.", "programs": ["dft", "dft", "PET-MAD-S 1.6.0", "simple-dftd3 1.7"], "r²SCAN+rVV10": {"core_hours": 1052.23}, "rev-vdW-DF2": {"core_hours": 118.13}, "optB88-vdW": {"core_hours": 126.96}, "HSE06-D3(BJ)": {"core_hours": 0.12, "card_hours": 0.08}, "ωB97M-V": {"core_hours": 0.2, "card_hours": 0.03}, "searches, and other runs": {"core_hours": 224.66, "card_hours": 0.13}}}